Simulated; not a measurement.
{"series": "Ions by the loss of CO from M(CO)3(NH3), in the gas", "what_changes": "the central atom, M", "about": "These values are gathered from the members' own records, and the series may have further members that aren't given here. A pair of members is compared in the methods that have both. The methods disagree on it if two put it in opposite orders, each by more than any stated margin, and it's otherwise too close to tell if one is within that margin. Signs are counted likewise. A percentage is null where the mean size is within the margin. Agreement between methods doesn't show that they're right.", "quantities": [{"quantity": "the threshold at 0 K of dissociative ionisation, in eV", "methods_and_checks": ["A threshold is the least energy that an electron has to bring for the parts at rest, with no barrier or resonance calculated, and a negative one means that the step gives out energy. Single points in PySCF, in a triple-zeta basis with diffuse functions (quadruple zeta for CCSD(T)), on ωB97X-D3(BJ) structures, with a shared spin–orbit shift and, unless the value is vertical, zero-point energy. A member may never have been made. Each ion has the lowest form that any start reached. Other isomers weren't searched for, and may lie lower. The check that follows covers only the members that are marked as within it. On 16 measured thresholds of dissociative ionisation (of halomethanes, three hydrides and three carbonyls), ωB97M-V is off by a mean of 0.25 eV (2.1%), which passes the limit of 3% that was set beforehand, as do its trends."], "agreement": {"all methods": {"on_each_pair's_order": {"agree": 10, "disagree": 3}}, "PBE0-D3(BJ) against ωB97M-V": {"on_each_pair's_order": {"agree": 14, "disagree": 0, "too_close_to_tell": 1}, "mean_difference": 0.493, "mean_absolute_difference_as_percent_of_the_mean_size": 6.2}, "r²SCAN-D4 against ωB97M-V": {"on_each_pair's_order": {"agree": 12, "disagree": 1}, "mean_difference": 0.973, "mean_absolute_difference_as_percent_of_the_mean_size": 12.3}, "B2GP-PLYP-D3(BJ) against ωB97M-V": {"on_each_pair's_order": {"agree": 10, "disagree": 3}, "mean_difference": 0.988, "mean_absolute_difference_as_percent_of_the_mean_size": 12.5}, "CCSD(T) against ωB97M-V": {"on_each_pair's_order": {"agree": 13, "disagree": 1, "too_close_to_tell": 1}, "mean_difference": 0.53, "mean_absolute_difference_as_percent_of_the_mean_size": 6.7}}}, {"quantity": "the threshold at 0 K of dissociative attachment, with the electron on what remains, in eV"}]}